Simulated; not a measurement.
{"formula": "ZnTe", "space_group": "P6_3mc", "property": "pair of antisites", "of": {"defect": "Te and Zn on each other's sites", "charge": 0}, "method": {"name": "r²SCAN+rVV10 supercell, relaxed in a fixed cell", "program": "dft", "known_error": "It wasn't checked against measurement; in seven tests a larger cell changed it by up to 0.34 eV, and may change it by more where the two atoms aren't neighbours or leave their sites."}, "notes": ["Two nearby atoms of unlike elements, from among Te and Zn, were exchanged in a supercell of 72 atoms that repeats every 12.9 Å, and all atoms were relaxed in the fixed cell.", "Only the neutral defect was calculated, though in a crystal with a gap a charged one may cost less.", "The values leave out spin–orbit coupling.", "The remaining notes are on the crystal's structure and ground state.", "A real form can lie above another if it is made at high pressure or temperature. DFT can also misrank two forms, as r²SCAN puts rutile above anatase, and hcp Co above bcc.", "The gap in r²SCAN+rVV10 is typically 20 to 30% too narrow, by our tests.", "With spin–orbit coupling a gap in r²SCAN+rVV10 is usually too narrow, so it needn't be nearer the real one than the gap without."], "values": {"energy_to_exchange_two_nearby_atoms_eV": 5.49}, "structure": {"cell": {"a": 4.288, "c": 7.065}, "sites": [["Zn", "2b", "1/3", "2/3", 0], ["Te", "2b", "1/3", "2/3", 0.3732]], "relaxed_in": "r²SCAN+rVV10", "starting_structure": "a measured one from the Crystallography Open Database"}, "ground_state": {"method": "r²SCAN+rVV10", "program": "dft", "energy_above_hull_meV_per_atom": 6, "magnetic_order": "none"}, "notes_on_the_results": {"notes": ["The pair is Te–Zn (2.63 Å), whose exchange takes 5.49 eV.", "The mean distance to the atoms that were nearest to each site goes from 2.63 to 2.52 Å with Zn on Te's site (3 Zn and 1 Te, which end at 2.47 to 2.66 Å) and from 2.63 to 2.89 Å with Te on Zn's site (1 Zn and 3 Te, which end at 2.66 to 2.98 Å).", "It has a moment of 1.91 μB. The crystal's gap in r²SCAN+rVV10 is 1.88 eV, and the swap leaves 2.0 electrons in it, about 0.6 eV above the valence band (from 0.5 to 1.0 eV in this cell), and 4.0 empty states in it, about 1.3 eV above the valence band (from 0.6 to 1.7 eV in this cell). Further empty levels lie down to about 0.3 eV under the conduction band.", "A learned potential (PET-OMat) gave DFT its first guess, and found no other low minimum by pushing the atoms around this pair, leaving aside any in which it goes back.", "The remaining notes are on the crystal's structure and ground state.", "The crystal lies 6 meV per atom above another structure of this formula, a measured one (COD 1540181) in space group F-43m."]}, "run_times": {"this_property": ["The learned potential PET-OMat, relaxations of a supercell with an antisite pair (72 atoms, 1 defect position): 48 s on 16 vCPUs (Intel Xeon).", "r²SCAN+rVV10 relaxation in a fixed cell, 3 runs (72 atoms, 2×2×2 k-mesh): from 98 s (6 steps) to 2.4 min (spin-polarised, 5 steps) on 16 vCPUs (AMD EPYC), summing to 6.0 min.", "r²SCAN+rVV10 single point, 3 runs (72 atoms, spin-polarised): from 82 s (2×2×2 k-mesh) to 4.0 min (18 k-points) on 16 vCPUs (AMD EPYC), summing to 7.2 min.", "r²SCAN+rVV10 single point, 2 runs (4 atoms): 6 s (144 k-points) and 6 s (324 k-points) on 4 vCPUs (AMD EPYC).", "Together these used 3.7 vCPU-hours.", "Its runs, timed or not, include those on the perfect crystal."]}}